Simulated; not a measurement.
{"formula": "La2ZrCu", "space_group": "Cmmm", "property": "magnetic ground state among collinear orders", "method": {"name": "r²SCAN", "program": "dft", "known_error": "On metals with no moment on V to Ni or in an f shell in our tests, it told rightly whether a magnet has a net moment or is an antiferromagnet in 4 of 7, gave moments to 7 of 18 that have no magnetic order, and made weak magnets' moments several times too large. Its competing phases and elements may have used any of our builds. Put on one zero, their energies agreed within 0.13 meV per atom in nine of ten, but about one magnetic run in fifty ended in another state."}, "notes": ["The moments are spins alone, and a site's is that within a sphere whose radius is about 0.4 of its atom's shortest bond.", "A label such as La1 counts that element's sites, in the structure's order."], "caution": "Some of these results are doubtful; see the notes after them.", "values": {"magnetic_order": "antiferromagnetic", "kind_of_order_is_decided_in_this_method": true, "net_moment_μB_per_formula_unit": 0.0, "site_moments_μB": {"La1": [0.06, -0.06]}, "list_of_orders": [{"order": "the ground state's order", "energy_meV_per_magnetic_atom": -9.9}, {"order": "parallel spins", "energy_meV_per_magnetic_atom": 0}, {"order": "no moments", "energy_meV_per_magnetic_atom": 9.6}]}, "structure": {"cell": {"a": 6.423, "b": 19.223, "c": 3.567}, "sites": [["La", "4i", 0, 0.1894, 0], ["La", "4j", 0, 0.3657, 0.5], ["Zr", "4g", 0.2568, 0, 0], ["Cu", "4j", 0, 0.067, 0.5]], "relaxed_in": "r²SCAN", "starting_structure": "a calculated one from the Alexandria database"}, "ground_state": {"method": "r²SCAN", "program": "dft", "energy_above_hull_meV_per_atom": 84}, "notes_on_the_results": {"notes": ["By their coarse meshes of k-points, the list's energies can be several meV off.", "Spins are opposed in all of the La1–La1 pairs at 3.57 Å and in half at 3.97 Å. The spins form (111) layers 1.2 to 1.9 Å apart, two up and two down. DFT often gives a metal weak moments that the real one lacks, so this one's may not be real.", "This is the lowest state found from eight collinear starts. The list's distances and energies, per magnetic atom, are from rougher runs with fewer k-points, on the structure relaxed from parallel spins. With the two compared states relaxed and with the full k-points, this state lies 13.6 meV per magnetic atom below parallel spins. Most of the moment lies outside the spheres of the atoms that count as magnetic, so these energies aren't couplings between those atoms' spins. The atoms that count as magnetic here are half of the La.", "In its magnetic order, a distortion strains the crystal by up to 0.5% and shifts atoms by up to 0.01 Å, which is averaged out in the structure that is given."]}}